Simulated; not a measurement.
{"formula": "Ti2PdAuAl2", "space_group": "P-6m2", "property": "plasma frequency and Fermi velocity", "method": {"name": "r²SCAN", "program": "The DFT code and BoltzTraP2 26.3.1", "known_error": "In our tests on 28 metals, its plasma frequencies missed the measured ones by 13% in the median and were mostly too high, most of all in the magnets Fe and FeSn, at 1.7 and 2.6 times the measured."}, "notes": ["BoltzTraP2 interpolated the bands from 189 irreducible k-points. The sums over the Fermi surface are at 300 K, without spin–orbit coupling. The plasma frequency is Drude's, unscreened. All electrons are taken to have one mean free path λ, which isn't calculated. Correlations that make electrons heavier are left out.", "These are the figures of the magnetic order that is given, and can change much with that order.", "The remaining notes are on the crystal's structure and ground state.", "r²SCAN can give a metal moments that are too large, or that the real one lacks, and can choose the wrong order."], "structure": {"cell": {"a": 4.403, "c": 5.695}, "sites": [["Ti", "2g", 0, 0, 0.2413], ["Pd", "1c", "1/3", "2/3", 0], ["Au", "1f", "2/3", "1/3", 0.5], ["Al", "1d", "1/3", "2/3", 0.5], ["Al", "1e", "2/3", "1/3", 0]], "relaxed_in": "r²SCAN", "starting_structure": "a calculated one from the Open Quantum Materials Database"}, "values": {"plasma_frequency_eV": 3.71, "rms_fermi_velocity_1e5_m_per_s": 4.36, "resistivity_times_mean_free_path_1e-16_ohm_m2": 16.8, "lowest_plasma_frequency_eV": 3.08, "highest_plasma_frequency_eV": 4.72, "resistivity_times_mean_free_path_along_best_axis_1e-16_ohm_m2": 11.3, "resistivity_times_mean_free_path_along_worst_axis_1e-16_ohm_m2": 22.3, "spin_polarisation_of_current_percent": -42}, "ground_state": {"method": "r²SCAN", "program": "dft", "energy_above_hull_meV_per_atom": 33, "magnetic_order": "ferromagnetic"}, "notes_on_the_results": {"notes": ["The plasma frequency is 3.08 eV in the ab plane and 4.72 along c, with a root mean square of 3.71.", "The resistivity times λ is 22.3 × 10⁻¹⁶ Ω m² in the ab plane and 11.3 along c, with a harmonic mean of 16.8.", "The mean plasma frequency is 1.99 eV for the majority spin and 3.13 eV for the minority spin, which add in squares. In these sums the two spins have 0.23 and 0.21 states per eV and atom, with root-mean-square velocities of 3.23 and 5.35 × 10⁵ m/s. With one relaxation time, the current's spin polarisation is 42%, in favour of the minority spin."]}, "run_times": {"this_property": ["r²SCAN single point with band energies, 3 runs (6 atoms, 12×12×12 k-mesh, spin-polarised): from 13 s (bands at 80 k-points) to 32 s (bands at 320 k-points) on 16 vCPUs (AMD EPYC), summing to 65 s.", "BoltzTraP2, band interpolation and Boltzmann transport, 2 runs (6 atoms): 11 s (14 bands, 80 irreducible k-points) and 12 s (15 bands, 189 irreducible k-points) on 4 vCPUs (Intel Xeon).", "Together these used 19 vCPU-minutes."]}}